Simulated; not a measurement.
{"formula": "Na2NpPuCl8", "space_group": "P2/m", "property": "Mössbauer parameters", "of": {"nucleus": "237Np"}, "method": {"name": "r²SCAN", "program": "dft", "known_error": "In our tests its isomer shifts missed 6 measured ones by 6 mm/s on average, of a range of 92."}, "notes": ["The parameters are for atoms at rest. They are calculated with harder PAW data than usual. Velocities are for the γ ray of 59.54 keV. They are calculated without the U, on the structure and in the magnetic order that r²SCAN+U gave. The coupling is eQVzz, for the ground level's tabulated quadrupole moment Q of +3886 mb (Stone, IAEA, INDC(NDS)-0833, 2021).", "The isomer shift is against NpAl₂, from the density at the nucleus by a straight line that is fitted to the measured shifts of 6 sites. So few sites, of which only one is in a metal, make the known error itself unsure. The one of Np(VI) was missed by 16 mm/s when it was left out of the fit. We haven't compared this nucleus's calculated couplings with measured ones.", "Spin–orbit coupling is left out, which can move the gradients at and beside Np and Pu. In our tests it moved some heavy elements' by next to nothing, and Bi's in Bi₂Se₃ by over half.", "The gradients are those of the magnetic state, whose order, uneven filling of the orbitals or slight distortion can give a site a gradient or an asymmetry that the structure's symmetry forbids.", "The remaining notes are on the crystal's structure and ground state.", "The ground state's moments on neptunium and plutonium are the spins alone, without the orbital moments that spin–orbit coupling brings. The real moments on neptunium and plutonium, and their order, may be quite different, or they may vanish.", "r²SCAN+U can choose the wrong magnetic order, or give one to a crystal that really has none."], "caution": "The crystal's structure or ground state is in some doubt; see the notes after the results.", "values": {"sites": {"Np": {"isomer_shift_mm_per_s": 30, "quadrupole_coupling_mm_per_s": null}}}, "structure": {"cell": {"a": 6.33, "b": 8.554, "c": 6.513, "beta": 92.01}, "sites": [["Na", "2i", 0, 0.2505, 0], ["Np", "1g", 0.5, 0, 0.5], ["Pu", "1h", 0.5, 0.5, 0.5], ["Cl", "2m", 0.2281, 0, 0.169], ["Cl", "2n", 0.229, 0.5, 0.1747], ["Cl", "4o", 0.2784, 0.251, 0.6616]], "relaxed_in": "r²SCAN+U (U = 1 eV on Np and 1 eV on Pu)", "starting_structure": "a calculated one from the Alexandria database"}, "ground_state": {"method": "r²SCAN+U", "program": "dft", "energy_above_hull_meV_per_atom": 50, "magnetic_order": "ferrimagnetic", "kind_of_order_is_decided_in_this_method": false}, "notes_on_the_results": {"notes": ["At Np the calculation gives a quadrupole coupling eQVzz of +53.39 mm/s, from Vzz = +27.3 at 88° to its shortest bond (to Cl) and η = 0.54, with Vzz in 10²¹ V/m².", "No quadrupole coupling is given as a value, since the f shell may be partly filled, and this calculation can't be relied on for which of its orbitals are filled.", "No hyperfine field is given, since at Np it usually comes mostly from the 5f electrons' orbital moment, which needs spin–orbit coupling.", "The remaining notes are on the crystal's structure and ground state.", "The magnetic order is undecided, since the lowest states are too close to rank with confidence.", "The gap depends on the order: in r²SCAN+U and on the same k-points, another state, with opposed spins and no net moment, has a gap that is 0.07 eV wider.", "The electrons with a U may settle in several states, and this is the lowest that a search found in this cell."]}, "run_times": {"this_property": ["r²SCAN single point (12 atoms, 36 k-points, spin-polarised): 60 s on 4 vCPUs (Intel Xeon).", "r²SCAN single point (12 atoms, 108 k-points, spin-polarised): 18 s on 16 vCPUs (AMD EPYC).", "r²SCAN single point with electric field gradients (12 atoms, 108 k-points, spin-polarised, 800 eV cutoff): 92 s on 16 vCPUs (Intel Xeon).", "Together these used 33 vCPU-minutes."]}}